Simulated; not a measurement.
{"material": "amorphous Al₅₈Hf₂₁Nb₂₁ oxide", "family": "amorphous high-κ oxides", "design": {"base": "Al", "second": "Nb", "second_percent": 21, "third": "Hf", "third_percent": 21, "fourth": null, "fourth_percent": 0, "nitrogen": 0}, "nominal_atomic_percent": {"Al": 20.6, "Hf": 7.46, "Nb": 7.46, "O": 64.48}, "method": "One cell of this glass, which learned potentials quenched from the melt and DFT then relaxed. One cell's values scatter about the glass's. Springs kept the hot anions from pairing. So fast a quench leaves more disorder than a real glass has, and the composition may really crystallise or unmix. VASP then calculated the cells in r²SCAN+rVV10 at one k-point, without spin. A cell counts as relaxed if no force is over 0.15 eV/Å. A learned potential proposes how the ions follow a strain or a field, and directions in which it slides are pinned. That can leave one cell's modulus a fifth too high. The moduli are Voigt's averages, an upper bound. Neighbours are counted within 1.32 times the cation's usual distance to its three nearest anions, and their means are over the cations. The mean bond length averages each kind of bond's median. The formation energy is from the elements' crystals and molecules, whose runs had their own cutoff and k-meshes, with no correction. The electrons' responses are plain r²SCAN's. The spectrum is of independent electrons on a finer mesh, with the empty bands raised by HSE06's shift. Tauc's line is fitted where α is 30,000 to 200,000 per cm, and no gap is given where it ends well below the cells' lowest transitions. The index is at 633 nm, from ε∞ in a finite field, with that spectrum's dispersion.", "check_against_measurements": {"summary": "Against measurements on dense films and bulk glasses of oxides and oxynitrides, this method's mean error, and its root-mean-square error in a change, were: density 1% low and 5% (45 cases); Young's modulus 18% low and 21% (29 cases); index 1% high and 3% (34 cases); dielectric constant κ 3% low and 37% (76 cases); Tauc gap 13% low and 23% (31 cases, and 1 with no value). Over amorphous materials of all sorts, they were 1% high and 2% for 50 bond lengths, and 1% high and 13% for 53 coordination numbers. No formation energy or thermal conductivity was compared.", "properties": {"density": {"bar": "met", "least_change_taken_as_resolved": "12%"}, "Young's modulus": {"bar": "missed, with an error in a change of 21% (23% among films), against a bar of 11% and 64% for predicting no change", "least_change_taken_as_resolved": "26%"}, "refractive index": {"bar": "missed, with an error in a change of 4.1% among films, against a bar of 3.5% and 19% for predicting no change", "least_change_taken_as_resolved": "7%"}, "dielectric constant κ": {"bar": "missed, with an error in a change of 37% (45% among films), against a bar of 15% and 90% for predicting no change", "least_change_taken_as_resolved": "57%"}, "Tauc gap": {"bar": "missed, with an error in a change of 23%, against a bar of 9% and 39% for predicting no change", "least_change_taken_as_resolved": "26%"}, "mean bond length": {"bar": "missed, with an error in a change of 2.7% among films, against a bar of 2% and 22% for predicting no change", "least_change_taken_as_resolved": "4%"}, "mean coordination number": {"bar": "missed, with an error in a change of 13% (15% among films), against a bar of 10% and 69% for predicting no change", "least_change_taken_as_resolved": "17%"}}}, "atoms_in_the_cell": {"Al": 20, "Hf": 7, "Nb": 8, "O": 64}, "density_g_per_cm3": 4.934, "youngs_modulus_gpa": 116.083, "mean_coordination": 5.171, "mean_bond_length_angstrom": 1.923, "formation_energy_ev_per_atom": -3.2, "bulk_modulus_gpa": 91.978, "shear_modulus_gpa": 45.006, "failures": [], "structure_from_the_learned_potential": {"cubic_cell_side_angstrom": 10.626, "positions_angstrom": {"Al": [[0.275, 1.424, 6.65], [0.519, 8.762, 7.627], [7.621, 2.791, 1.774], [6.428, 7.947, 0.642], [6.019, 4.086, 7.386], [8.69, 5.91, 1.151], [7.866, 7.295, 3.397], [2.313, 6.67, 5.722], [8.74, 3.704, 7.045], [2.303, 4.379, 2.962], [9.778, 5.79, 9.068], [7.207, 4.609, 9.918], [0.527, 4.707, 5.027], [9.343, 6.597, 6.157], [6.636, 9.866, 2.66], [7.957, 9.201, 7.115], [6.089, 6.756, 5.702], [5.484, 7.33, 8.172], [3.701, 8.757, 6.448], [3.177, 8.452, 9.333]], "Hf": [[9.799, 10.067, 4.629], [7.651, 4.399, 4.213], [5.999, 10.178, 9.341], [0.093, 2.315, 3.162], [4.389, 6.97, 3.189], [3.913, 5.758, 0.065], [0.483, 7.217, 3.25]], "Nb": [[0.671, 8.102, 0.081], [2.282, 10.01, 2.994], [5.872, 0.413, 5.692], [3.159, 3.134, 5.925], [9.308, 0.327, 1.24], [4.66, 2.126, 3.227], [1.098, 3.208, 10.559], [3.472, 0.937, 10.601]], "O": [[8.617, 5.675, 2.959], [6.521, 8.166, 6.815], [7.899, 4.219, 0.859], [5.514, 4.858, 10.058], [2.04, 1.795, 9.658], [9.389, 8.128, 3.838], [7.814, 9.999, 8.637], [2.177, 4.911, 6.035], [0.712, 5.188, 3.255], [8.305, 6.022, 9.97], [6.327, 3.211, 2.947], [8.817, 2.913, 3.078], [5.066, 7.054, 1.267], [6.259, 8.029, 9.562], [5.86, 0.583, 3.486], [5.878, 0.602, 7.456], [6.388, 9.689, 0.918], [7.405, 3.704, 8.446], [2.438, 6.905, 3.969], [10.374, 6.67, 1.074], [8.366, 10.3, 2.862], [1.366, 3.225, 4.451], [10.317, 1.932, 0.924], [3.402, 5.454, 2.092], [9.275, 5.416, 7.459], [7.129, 3.626, 6.03], [3.972, 9.757, 10.284], [2.425, 7.435, 0.084], [5.133, 1.324, 9.835], [9.446, 8.231, 6.835], [1.071, 9.231, 4.36], [0.344, 6.494, 5.416], [3.007, 1.013, 3.663], [4.22, 7.227, 5.681], [4.389, 9.007, 8.024], [3.922, 6.821, 8.928], [0.119, 10.3, 6.775], [1.124, 8.595, 1.938], [6.375, 8.32, 3.55], [1.526, 9.192, 9.109], [2.03, 1.927, 6.673], [3.758, 8.949, 2.934], [0.056, 7.275, 8.966], [9.465, 4.25, 5.299], [5.922, 5.831, 7.25], [10.27, 1.382, 4.962], [7.794, 7.408, 1.548], [9.916, 2.533, 7.487], [1.56, 3.194, 1.853], [0.049, 0.313, 2.795], [2.252, 0.201, 1.282], [5.813, 5.771, 4.15], [4.872, 2.033, 5.313], [2.05, 8.113, 6.757], [7.758, 1.329, 0.838], [7.811, 10.286, 5.641], [4.332, 3.575, 7.268], [2.487, 4.371, 10.324], [9.924, 9.591, 0.164], [4.164, 2.047, 1.46], [3.691, 3.672, 3.954], [4.411, 9.974, 5.472], [10.477, 4.343, 9.816], [7.851, 6.48, 5.2]]}}, "structure_relaxed_by_dft": {"cubic_cell_side_angstrom": 10.618, "positions_angstrom": {"Al": [[0.276, 1.416, 6.654], [0.51, 8.745, 7.636], [7.607, 2.794, 1.781], [6.419, 7.938, 0.631], [6.021, 4.096, 7.379], [8.692, 5.906, 1.152], [7.856, 7.286, 3.399], [2.308, 6.671, 5.708], [8.74, 3.703, 7.039], [2.305, 4.36, 2.947], [9.775, 5.798, 9.066], [7.209, 4.605, 9.914], [0.537, 4.696, 5.018], [9.338, 6.588, 6.149], [6.626, 9.857, 2.668], [7.955, 9.2, 7.111], [6.089, 6.773, 5.679], [5.484, 7.331, 8.153], [3.682, 8.757, 6.448], [3.186, 8.436, 9.332]], "Hf": [[9.791, 10.053, 4.632], [7.655, 4.399, 4.207], [6.003, 10.182, 9.335], [0.099, 2.303, 3.163], [4.377, 6.965, 3.176], [3.905, 5.749, 0.06], [0.462, 7.191, 3.238]], "Nb": [[0.679, 8.126, 0.088], [2.276, 10.002, 3.007], [5.857, 0.392, 5.679], [3.154, 3.128, 5.92], [9.285, 0.327, 1.244], [4.648, 2.126, 3.227], [1.089, 3.198, 10.545], [3.457, 0.919, 10.581]], "O": [[8.652, 5.681, 2.968], [6.51, 8.184, 6.794], [7.897, 4.224, 0.869], [5.518, 4.858, 10.053], [2.013, 1.775, 9.648], [9.375, 8.135, 3.828], [7.822, 9.999, 8.633], [2.172, 4.913, 6.027], [0.719, 5.17, 3.244], [8.3, 6.025, 9.964], [6.317, 3.22, 2.95], [8.81, 2.912, 3.079], [5.044, 7.069, 1.257], [6.26, 8.031, 9.543], [5.847, 0.581, 3.487], [5.872, 0.576, 7.442], [6.397, 9.677, 0.928], [7.407, 3.706, 8.439], [2.434, 6.896, 3.955], [10.365, 6.678, 1.07], [8.352, 10.307, 2.869], [1.385, 3.216, 4.44], [10.303, 1.926, 0.932], [3.403, 5.441, 2.085], [9.269, 5.416, 7.456], [7.128, 3.628, 6.019], [3.987, 9.734, 10.289], [2.431, 7.424, 0.085], [5.12, 1.327, 9.824], [9.435, 8.22, 6.828], [1.077, 9.215, 4.363], [0.337, 6.49, 5.392], [2.983, 1.029, 3.662], [4.216, 7.232, 5.67], [4.379, 9.005, 8.017], [3.929, 6.813, 8.914], [0.119, 10.286, 6.776], [1.138, 8.578, 1.942], [6.372, 8.317, 3.571], [1.531, 9.193, 9.122], [2.025, 1.923, 6.674], [3.763, 8.953, 2.92], [0.063, 7.283, 8.953], [9.469, 4.245, 5.3], [5.932, 5.842, 7.228], [10.27, 1.38, 4.96], [7.761, 7.379, 1.558], [9.914, 2.53, 7.492], [1.564, 3.177, 1.841], [0.045, 0.298, 2.788], [2.251, 0.198, 1.279], [5.82, 5.78, 4.131], [4.85, 2.013, 5.318], [2.038, 8.1, 6.762], [7.737, 1.336, 0.84], [7.822, 10.274, 5.637], [4.333, 3.59, 7.253], [2.491, 4.349, 10.312], [9.911, 9.577, 0.166], [4.17, 2.011, 1.463], [3.698, 3.681, 3.952], [4.367, 9.975, 5.458], [10.465, 4.361, 9.827], [7.851, 6.478, 5.191]]}}, "run_times": ["melt and quench on the learned potential PET-MAD-S 1.6 (with VASP's single points, to correct its pressure), 6 runs (98 to 101 atoms): 7,113 to 9,075 s each on 4 vCPUs (AMD EPYC).", "r²SCAN+rVV10 relaxation in VASP, 6 runs (98 to 101 atoms): 276 to 491 s each on 16 vCPUs (AMD EPYC).", "r²SCAN response to a field in VASP, 4 runs (99 to 101 atoms): 749 to 2,334 s each on 16 vCPUs (AMD EPYC, Intel Xeon).", "r²SCAN+rVV10 force constants in VASP, 4 runs (99 to 101 atoms): 517 to 955 s each on 16 vCPUs (AMD EPYC).", "r²SCAN+rVV10 elastic constants in VASP, 6 runs (98 to 101 atoms): 700 to 1,748 s each on 16 vCPUs (AMD EPYC, Intel Xeon).", "HSE06 levels in VASP, 4 runs (99 to 101 atoms): 180 to 230 s each on 16 vCPUs (AMD EPYC).", "r²SCAN optical spectrum in VASP, 4 runs (99 to 101 atoms): 429 to 839 s each on 16 vCPUs (AMD EPYC, Intel Xeon)."]}